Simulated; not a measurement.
{"step": "Me-amd* + HI* → HMe-amd* + I*", "abbreviations": {"HMe-amd": "N,N'-dimethylacetamidine, C4H10N2", "Me-amd": "N,N'-dimethylacetamidinate, C4H9N2"}, "face": "Ni(111)", "about": "Part of a network of reactions for the thermal atomic layer deposition of Ni on itself. The slab was cut from the crystal at rev-vdW-DF2's lattice (a = 3.497 Å), and is 6.1 Å thick, with its lowest 50% of atoms held. It's a magnet in rev-vdW-DF2, with up to 0.7 μB on an atom, and the learned potentials that proposed its structures take no spin. In rev-vdW-DF2's tests of this slab with Cl, CO and an adatom, a finer k-mesh than the energies' moved an energy of adsorption by up to 0.01 eV (0.8%), a wider cell (where the site was the same) by 0.007 eV (0.4%), and more held layers by 0.01 eV (0.6%), where the percentages are of those energies' mean size. r²SCAN+rVV10 makes the clean slab a stronger magnet than rev-vdW-DF2 does (0.81 μB an atom against 0.65), and can stand apart on it: counted from CH₄ and H₂, it puts a C atom 0.48 eV higher, against at most 0.13 on the pure metals without spin.", "method": "Plane-wave PAW DFT in our DFT code. rev-vdW-DF2 made the structures and vibrations, from starts that learned potentials proposed, and r²SCAN+rVV10, optB88-vdW and RPBE are single points on those structures. optB88-vdW is close kin to rev-vdW-DF2, so their agreement shows little, and RPBE has no dispersion, so it binds large fragments too weakly. A star marks what is adsorbed. Each fragment is alone in its cell on a clean face, where a film that grows is crowded and rough. Energies are electronic, with no zero-point energy unless they say so. The slab is Ni64, with its lowest 32 atoms held, in a cell of 0.85 nm² by 22.5 Å, with a dipole correction. Its k-mesh is 2×2 shifted for structures and 3×3 shifted for energies, which are extrapolated from a Gaussian smearing of 0.2 eV. Each energy had a search for lower electronic states. rev-vdW-DF2's also tested for a magnet, and the other methods have spin only where it found one. Wavenumbers are with the slab held still, so by the reduced mass the stretch of a bond to one of its atoms is too low, by up to about half where that atom is much the lighter. Reactants and products are each at their lowest found, and apart, from runs that aren't among those timed here. Atoms count as bonded within 1.22 times the sum of their covalent radii plus 0.1 Å, and hollows of different stacking aren't told apart.", "search": "The learned potential PET-MAD began 36 scans and 80 guesses with the bonds half made, and refined the lowest, which it also tried at 24 other places. Another learned potential climbed from 32 copies of the lowest tops. DFT tried 2 of the lowest paths, and a lower one may exist. Moves between sites and conformers are taken to be faster than the step. One calculator jumped between all these structures, which is the likely cause of any warning on its trajectory's energy.", "known_errors": ["Against 15 barriers of small molecules on Ru, Rh, Ir and NiAl, derived from measurements (three are those of functionals that match molecular beams, one of them RPBE), the mean absolute error was 0.41 eV (46% of the mean size) in rev-vdW-DF2, 0.50 (55%) in r²SCAN+rVV10, 0.35 (39%) in optB88-vdW and 0.16 (18%) in RPBE. On average rev-vdW-DF2 put the 7 from the gas 0.56 eV (77%) too low, the 5 splittings on the surface 0.29 eV (31%) too low and the 3 recombinations 0.28 eV (22%) too high. In rev-vdW-DF2, 29 differences between them of over 0.2 eV (0.87 on average) were 58% off, and 86% had the right sign. So rev-vdW-DF2 missed our pass mark (0.2 eV and 25%, with differences under 50% off and 85% right in sign). RPBE met it. Trends between faces are barely tested. No measured case had a halogen, a precursor or a large ligand, or was on Mo or a silicide.", "A random 162 steps were searched again on PET-MAD alone, about three times as hard and from another seed. In rev-vdW-DF2 its top was over 0.1 eV lower (about 14% of a typical barrier) in 24, and that much higher in 11. Only 10 of the lower ones were converged saddles that lead to the products, and those were at most 0.5 eV lower.", "As a test of the program alone, VASP made r²SCAN+rVV10 single points on the same structures for 1099 steps of smaller fragments without spin. Its barriers differed from our DFT code's by a mean 0.004 eV (0.6% of their mean size), and by at most 0.03."], "outcome": "The top is a saddle that was converged on DFT's forces, with a negative curvature along its mode. DFT relaxations from its two sides gave the structures before and after it. Those could stop at 0.05 eV/Å, so either may be a shelf and no true minimum.", "top_above_the_reactants_eV": {"rev-vdW-DF2": 0.13, "r²SCAN+rVV10": 0.22, "optB88-vdW": 0.08, "RPBE": 0.14, "range": "0.14 eV, 98% of their mean size (0.14 eV without RPBE)"}, "reaction_energy_eV": {"rev-vdW-DF2": -1.71, "r²SCAN+rVV10": -1.8, "optB88-vdW": -1.67, "RPBE": -1.43, "range": "0.37 eV, 22% of their mean size (0.13 eV without RPBE)", "signs": "agree"}, "rates": {"about": "By transition-state theory, at kT/h over the highest in free energy of the top and the two sides, with no tunnelling, diffusion or count of equivalent paths. Where two fragments meet, a constant is per site, and is to be multiplied by both coverages. The adsorbate's atoms vibrate harmonically on a rigid slab, with imaginary modes and those under 50 cm⁻¹ raised to that, which understates the entropy of what is loosely bound.", "°C": [200, 300, 400], "forward": {"rev-vdW-DF2_zero_point_change_to_the_top_eV": -0.01, "rev-vdW-DF2_prefactor_over_the_top_at_300_°C_per_s": "4.0e+12", "log10_rate_constant_per_s": {"rev-vdW-DF2": [11.4, 11.6, 11.8], "r²SCAN+rVV10": [10.4, 10.8, 11.1], "optB88-vdW": [11.9, 12.1, 12.2], "RPBE": [11.3, 11.5, 11.7], "range": [1.5, 1.3, 1.1], "range_without_RPBE": [1.5, 1.3, 1.1]}}, "backward": {"rev-vdW-DF2_zero_point_change_to_the_top_eV": -0.19, "rev-vdW-DF2_prefactor_over_the_top_at_300_°C_per_s": "2.5e+14", "log10_rate_constant_per_s": {"rev-vdW-DF2": [-3.3, -0.1, 2.1], "r²SCAN+rVV10": [-5.2, -1.7, 0.8], "optB88-vdW": [-2.3, 0.7, 2.8], "RPBE": [-0.4, 2.3, 4.2], "range": [4.8, 4.0, 3.4], "range_without_RPBE": [2.9, 2.4, 2.0]}}}, "in_rev-vdW-DF2": {"apart": {"Me-amd*": "N to 1 Ni; N to 2 Ni", "HI*": "I to 2 Ni", "HMe-amd*": "N to 2 Ni; C to 1 Ni; N to 1 Ni", "I*": "I to 3 Ni"}, "along_the_path": {"before": {"eV_against_the_top_on_the_structures_mesh": -0.02, "parting_I16–H17_Å": 1.71, "forming_N11–H17_Å": 3.08, "bonded": "N to 1 Ni (×2); I to 3 Ni"}, "top": {"eV_against_the_top_on_the_structures_mesh": 0.0, "parting_I16–H17_Å": 1.7, "forming_N11–H17_Å": 2.36, "bonded": "N to 1 Ni (×2); I to 3 Ni"}, "after": {"eV_against_the_top_on_the_structures_mesh": -1.61, "parting_I16–H17_Å": 3.02, "forming_N11–H17_Å": 1.04, "bonded": "N to 1 Ni (×2); I to 3 Ni"}}, "at_the_top": {"bonds_to_the_slab_Å": {"N5–Ni(s)": [1.92], "N11–Ni(s)": [1.92], "I16–Ni(s)": [2.61, 2.65, 3.04]}, "own_bonds_Å": {"C1–N5": 1.46, "N5–C6": 1.33, "C6–C7": 1.51, "C6–N11": 1.34, "N11–C12": 1.46, "I16–H17": 1.7}, "bader_charge_e": -0.35, "bader_charges_e": {"C1": 0.33, "N5": -1.09, "C6": 1.0, "C7": 0.01, "N11": -1.08, "C12": 0.32, "I16": 0.13}, "work_function_eV": {"clean": 5.33, "with_it": 3.61}, "d_band_centre_of_the_bonded_atoms_when_clean_eV": -1.46, "moment_of_the_cell_μB": {"clean": 41.45, "with_it": 41.06}, "largest_move_of_a_slab_atom_Å": 0.17, "wavenumbers_cm-1": "258i 33 38 56 77 86 94 104 130 189 198 224 233 256 293 363 366 430 524 536 616 806 957 1000 1019 1063 1076 1094 1122 1137 1345 1359 1369 1397 1407 1419 1422 1426 1434 1457 1482 1723 2869 2871 2919 2919 2944 2947 2950 3014 3062", "structure_Å": "C1 0.00 0.00 2.83; H2 -0.35 -1.02 3.08; H3 -0.78 0.47 2.22; H4 0.08 0.59 3.76; N5 1.25 0.00 2.07; C6 2.39 -0.21 2.72; C7 2.39 -0.64 4.17; H8 3.14 -1.42 4.34; H9 2.61 0.20 4.85; H10 1.41 -1.05 4.47; N11 3.57 -0.07 2.09; C12 4.80 -0.34 2.83; H13 5.64 0.13 2.28; H14 5.02 -1.42 2.90; H15 4.79 0.09 3.84; I16 4.48 3.46 2.34; H17 3.49 2.17 2.82; Ni(s) 1.17 0.09 0.16; Ni(s) 3.68 0.07 0.17; Ni(s) 6.17 4.39 -0.01; Ni(s) 4.93 2.24 0.02; Ni(s) 3.64 4.39 0.05"}}, "run_times": ["a search for a fragment's poses with the learned potential PET-MAD (79 atoms): 631 s on 16 vCPUs (AMD EPYC).", "a search for a step's saddles with the learned potential PET-MAD (81 atoms): 1,544 s on 16 vCPUs (AMD EPYC).", "rev-vdW-DF2 search for a saddle and its ends in our DFT code, with the learned potential PET-MAD choosing the steps, 2 runs (81 atoms): 481 to 559 s each on 16 vCPUs (AMD EPYC).", "rev-vdW-DF2 relaxation of a slab in our DFT code (64 atoms): 78 s on 16 vCPUs (AMD EPYC).", "rev-vdW-DF2 single point on a slab in our DFT code, with a search for lower electronic states, 3 runs (64 to 81 atoms): 145 to 211 s each on 16 vCPUs (AMD EPYC, Intel Xeon).", "r²SCAN+rVV10 single point on a slab in our DFT code, with a search for lower electronic states, 2 runs (64 to 81 atoms): 550 to 844 s each on 16 vCPUs (AMD EPYC, Intel Xeon).", "optB88-vdW single point on a slab in our DFT code, with a search for lower electronic states, 2 runs (64 to 81 atoms): 158 to 289 s each on 16 vCPUs (AMD EPYC, Intel Xeon).", "RPBE single point on a slab in our DFT code, with a search for lower electronic states, 2 runs (64 to 81 atoms): 106 to 316 s each on 16 vCPUs (AMD EPYC, Intel Xeon).", "searches for saddles and their ends with a learned potential, and not DFT (81 atoms): 30 s on one shared H100.", "rev-vdW-DF2 force constants of an adsorbate by finite differences in our DFT code, 3 runs (81 atoms): 616 to 1,284 s each on 16 vCPUs (AMD EPYC, Intel Xeon)."]}